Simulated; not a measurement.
{"material": "amorphous Ca₀.₇Si₀.₃O₁.₁₁N₀.₁₂ on InP", "family": "amorphous insulators on silicon, germanium and other cubic channels", "design": {"channel": "InP", "host": "Ca", "guest": "Si", "share": 0.3, "nitrogen": 0.1}, "what": "one cell of amorphous Ca₀.₇Si₀.₃O₁.₁₁N₀.₁₂", "formula": "Ca35N6O56Si15", "method": "Quenched from the melt with the learned potential PET-MAD, which also gave the vibrations, and relaxed with its cell in r²SCAN (our DFT code). The gap with vibrations is from one snapshot, so its difference from the gap at rest is noisy. A gap is at Γ. It passes over one filled level for every 20 anions, and up to as many empty ones that are spread over fewer than ten atoms. Our DFT code is version 0.2.0, and VASP is version 6.6.1, in our patched build r10. PET-MAD gives forces in two ways, as the gradient of its energy and by a quicker direct prediction, which needn't agree with it. This cell was quenched with the gradient, and the glasses in the method's own check against measurements with the direct forces. The optical permittivity is from r²SCAN in VASP.", "check_against_measurements": {"summary": "This method failed its check, against internal photoemission from one group on 12 channels and photoemission from seven groups on silicon. Between channels, a change in the insulator's conduction edge over the channel's valence edge was 0.68 eV off (root mean square), where 0.5 was allowed and predicting no change gives 0.70. A change of insulator was 0.69 eV off for electrons, against 0.64, and 0.87 for holes, against 0.92. Without silica, both were about twice as far off as predicting no change. Against internal photoemission, the conduction edges of insulators other than silica lay 0.5 eV too low on silicon, on average, and 0.5 eV too high on germanium. Barriers for holes were 0.7 eV too high on average, and Al₂O₃'s and HfO₂'s on silicon 0.9 to 2.3 eV too high. Nine of the alloy channels weren't compared, SiGe among them. The channel's gap, which the barrier for electrons subtracts, is unchecked, as are the density, the permittivity and the bonds.", "properties": {}}, "caveats": ["By our own rule, a cell is partly crystallised if its cations' strongest Bragg peak is over half a perfect crystal's. Glassy ones have 0.15 to 0.4 of it, and some lie between.", "The hybrid's gaps of these glasses can miss those of real films by about 2 eV either way. Silica's is 9.9 eV against a measured 8.9 (Afanas'ev and Stesmans, 2000)."], "quench_ps": 13.8, "partly_crystallised": false, "density_g_cm3": 2.706, "optical_permittivity_zz": 2.888, "gap_ev": {"r2scan": 3.222, "hse06": 4.067, "dielectric_dependent_pbe0": 5.563, "dielectric_dependent_pbe0_with_vibrations": 5.438}, "cations": {"Ca": {"anions_around": 5.457, "median_bond_angstrom": 2.359}, "Si": {"anions_around": 3.933, "median_bond_angstrom": 1.64}}, "largest_force_left_ev_angstrom": 0.02, "structure_from_learned_potential": {"lattice_angstrom": [[12.028, 0.0, 0.0], [0.0, 12.028, 0.0], [0.0, 0.0, 12.028]], "sites_fractional": [["O", 0.6739, 0.0059, 0.932], ["O", 0.0239, 0.1839, 0.7316], ["Si", 0.2373, 0.7607, 0.4897], ["O", 0.9614, 0.7207, 0.3327], ["Ca", 0.1069, 0.2102, 0.5608], ["Ca", 0.6, 0.2377, 0.1902], ["Ca", 0.8785, 0.2502, 0.8303], ["Ca", 0.5896, 0.8504, 0.9771], ["O", 0.4798, 0.5145, 0.1836], ["Si", 0.9105, 0.3961, 0.4318], ["N", 0.8918, 0.9098, 0.1335], ["Ca", 0.678, 0.8127, 0.4225], ["Si", 0.1118, 0.9732, 0.5506], ["O", 0.5408, 0.7371, 0.3201], ["O", 0.6069, 0.9101, 0.5589], ["Ca", 0.8586, 0.9667, 0.9313], ["Ca", 0.7338, 0.5289, 0.8795], ["O", 0.7827, 0.7765, 0.9337], ["N", 0.251, 0.6594, 0.4002], ["Ca", 0.6158, 0.0668, 0.4622], ["O", 0.2174, 0.5557, 0.1692], ["Ca", 0.4303, 0.5895, 0.362], ["O", 0.776, 0.1468, 0.4945], ["Ca", 0.8358, 0.7143, 0.104], ["O", 0.7939, 0.6677, 0.7444], ["O", 0.0386, 0.9265, 0.6577], ["Ca", 0.0014, 0.4647, 0.6586], ["Si", 0.6049, 0.5057, 0.1346], ["O", 0.6636, 0.6265, 0.1699], ["O", 0.3981, 0.2247, 0.1723], ["O", 0.2672, 0.3098, 0.5722], ["O", 0.8868, 0.3151, 0.3285], ["O", 0.5263, 0.185, 0.5827], ["Ca", 0.9637, 0.9023, 0.3463], ["O", 0.2022, 0.4597, 0.7204], ["O", 0.8006, 0.6838, 0.4762], ["O", 0.4394, 0.9656, 0.7536], ["O", 0.2987, 0.0881, 0.8638], ["O", 0.2082, 0.0515, 0.6123], ["Ca", 0.9729, 0.5561, 0.9094], ["Ca", 0.6979, 0.2684, 0.6084], ["Ca", 0.1828, 0.0229, 0.3187], ["Si", 0.4988, 0.5445, 0.6897], ["Si", 0.7638, 0.9473, 0.1902], ["O", 0.7121, 0.0707, 0.1438], ["N", 0.0265, 0.054, 0.4688], ["O", 0.0503, 0.6599, 0.0701], ["O", 0.8216, 0.8897, 0.7492], ["Ca", 0.4143, 0.1239, 0.0187], ["O", 0.2959, 0.1606, 0.3629], ["Ca", 0.4187, 0.5822, 0.9955], ["Ca", 0.3316, 0.4005, 0.1805], ["Si", 0.6954, 0.1197, 0.0046], ["O", 0.7804, 0.9626, 0.3271], ["O", 0.8821, 0.4366, 0.7949], ["O", 0.3623, 0.3991, 0.9901], ["O", 0.4344, 0.6067, 0.791], ["Ca", 0.8901, 0.1352, 0.3524], ["Ca", 0.8838, 0.0595, 0.626], ["O", 0.5496, 0.626, 0.5939], ["Si", 0.9191, 0.6388, 0.4303], ["Ca", 0.729, 0.5636, 0.6034], ["O", 0.8235, 0.4111, 0.5345], ["Ca", 0.5152, 0.3516, 0.8942], ["O", 0.1298, 0.8757, 0.1581], ["O", 0.2985, 0.7535, 0.6079], ["O", 0.3614, 0.3089, 0.7691], ["Ca", 0.2461, 0.6628, 0.7681], ["O", 0.355, 0.0146, 0.2096], ["N", 0.6759, 0.8423, 0.1642], ["O", 0.6014, 0.4642, 0.7342], ["Ca", 0.3711, 0.1318, 0.6762], ["Ca", 0.3338, 0.8567, 0.119], ["O", 0.4142, 0.9372, 0.9732], ["O", 0.9111, 0.5182, 0.3624], ["Ca", 0.1281, 0.7014, 0.2536], ["O", 0.4044, 0.4687, 0.6207], ["O", 0.0329, 0.0595, 0.2135], ["Si", 0.1604, 0.5793, 0.0504], ["Ca", 0.1229, 0.0369, 0.7944], ["Ca", 0.2018, 0.4764, 0.4514], ["Si", 0.7521, 0.7837, 0.8011], ["Ca", 0.6365, 0.007, 0.7369], ["Ca", 0.857, 0.4337, 0.1808], ["Ca", 0.4858, 0.8028, 0.6534], ["O", 0.5932, 0.4987, 0.9989], ["O", 0.7599, 0.1516, 0.7321], ["O", 0.1184, 0.4682, 0.9866], ["Si", 0.3083, 0.3874, 0.6739], ["Ca", 0.9605, 0.7584, 0.6716], ["O", 0.2454, 0.6584, 0.9752], ["O", 0.35, 0.4233, 0.3658], ["Ca", 0.1101, 0.7967, 0.9464], ["N", 0.1593, 0.8719, 0.4593], ["N", 0.5874, 0.2067, 0.0012], ["O", 0.676, 0.4064, 0.1897], ["O", 0.5105, 0.1427, 0.3297], ["Ca", 0.2229, 0.3499, 0.8935], ["Si", 0.5858, 0.7411, 0.194], ["O", 0.6198, 0.8061, 0.7926], ["O", 0.2479, 0.8725, 0.8413], ["O", 0.4841, 0.7418, 0.1017], ["Si", 0.3891, 0.1311, 0.2703], ["O", 0.0447, 0.9787, 0.9824], ["O", 0.8409, 0.5383, 0.0339], ["Ca", 0.4151, 0.279, 0.4558], ["Si", 0.3497, 0.9592, 0.8547], ["Si", 0.0245, 0.9632, 0.1186], ["O", 0.061, 0.684, 0.8024], ["O", 0.8234, 0.155, 0.979], ["O", 0.0338, 0.3765, 0.4878], ["O", 0.9978, 0.6187, 0.5392]]}, "structure_after_r2scan": {"lattice_angstrom": [[11.974, 0.186, -0.056], [0.186, 12.167, 0.157], [-0.056, 0.157, 11.816]], "sites_fractional": [["O", 0.666, 0.0039, 0.9284], ["O", 0.0191, 0.1724, 0.7137], ["Si", 0.2487, 0.7716, 0.4682], ["O", 0.9567, 0.7251, 0.3327], ["Ca", 0.1128, 0.2085, 0.5457], ["Ca", 0.5954, 0.2426, 0.1836], ["Ca", 0.8827, 0.2418, 0.8235], ["Ca", 0.5941, 0.8459, 0.9778], ["O", 0.4868, 0.5135, 0.2012], ["Si", 0.912, 0.3986, 0.4368], ["N", 0.8913, 0.9155, 0.1315], ["Ca", 0.6902, 0.8135, 0.4207], ["Si", 0.1129, 0.9738, 0.535], ["O", 0.5497, 0.7317, 0.3313], ["O", 0.6095, 0.9075, 0.5534], ["Ca", 0.8534, 0.9641, 0.9194], ["Ca", 0.7366, 0.5122, 0.8868], ["O", 0.7874, 0.7814, 0.9383], ["N", 0.2696, 0.6776, 0.3739], ["Ca", 0.6115, 0.0653, 0.4531], ["O", 0.1569, 0.5266, 0.2092], ["Ca", 0.4444, 0.5847, 0.387], ["O", 0.7681, 0.1504, 0.4817], ["Ca", 0.8422, 0.7145, 0.1109], ["O", 0.8061, 0.6569, 0.7584], ["O", 0.038, 0.9208, 0.639], ["Ca", 0.0156, 0.4568, 0.6619], ["Si", 0.6084, 0.5066, 0.143], ["O", 0.6725, 0.6207, 0.1813], ["O", 0.3857, 0.2332, 0.1565], ["O", 0.2745, 0.2877, 0.5922], ["O", 0.8927, 0.3205, 0.3323], ["O", 0.5253, 0.1727, 0.5859], ["Ca", 0.9658, 0.907, 0.3396], ["O", 0.2047, 0.454, 0.725], ["O", 0.8161, 0.6874, 0.4993], ["O", 0.444, 0.9522, 0.7557], ["O", 0.2929, 0.0663, 0.8601], ["O", 0.2095, 0.0434, 0.6017], ["Ca", 0.9678, 0.5717, 0.9044], ["Ca", 0.6917, 0.2612, 0.6047], ["Ca", 0.1735, 0.0396, 0.3004], ["Si", 0.4963, 0.5368, 0.6894], ["Si", 0.763, 0.9469, 0.1901], ["O", 0.7037, 0.0674, 0.1419], ["N", 0.027, 0.0595, 0.4523], ["O", 0.0346, 0.6687, 0.0781], ["O", 0.8194, 0.8785, 0.7418], ["Ca", 0.412, 0.112, 0.0142], ["O", 0.2834, 0.1757, 0.3526], ["Ca", 0.4178, 0.5999, 0.9944], ["Ca", 0.3317, 0.4134, 0.1879], ["Si", 0.6888, 0.1165, 0.999], ["O", 0.782, 0.9646, 0.3285], ["O", 0.895, 0.4301, 0.801], ["O", 0.358, 0.4304, 0.9975], ["O", 0.428, 0.6066, 0.7836], ["Ca", 0.8829, 0.1418, 0.3361], ["Ca", 0.8867, 0.0621, 0.6119], ["O", 0.5451, 0.6118, 0.5851], ["Si", 0.9266, 0.6407, 0.4351], ["Ca", 0.7326, 0.559, 0.6135], ["O", 0.8245, 0.4084, 0.5408], ["Ca", 0.5066, 0.3614, 0.9048], ["O", 0.1263, 0.8911, 0.157], ["O", 0.3076, 0.7607, 0.5901], ["O", 0.3604, 0.3024, 0.7916], ["Ca", 0.2444, 0.6719, 0.7448], ["O", 0.3548, 0.0257, 0.2071], ["N", 0.6814, 0.838, 0.1743], ["O", 0.603, 0.4632, 0.743], ["Ca", 0.3683, 0.1251, 0.6814], ["Ca", 0.3451, 0.8513, 0.1438], ["O", 0.413, 0.9239, 0.9809], ["O", 0.9072, 0.5234, 0.3696], ["Ca", 0.1251, 0.7235, 0.2499], ["O", 0.4088, 0.4513, 0.6288], ["O", 0.0249, 0.0791, 0.1881], ["Si", 0.1409, 0.5783, 0.0813], ["Ca", 0.1209, 0.0269, 0.7822], ["Ca", 0.1793, 0.5011, 0.4051], ["Si", 0.7567, 0.7748, 0.804], ["Ca", 0.6365, 0.0024, 0.7274], ["Ca", 0.863, 0.4422, 0.1857], ["Ca", 0.4923, 0.7974, 0.6483], ["O", 0.5902, 0.5068, 0.0054], ["O", 0.763, 0.1413, 0.727], ["O", 0.1147, 0.4854, 0.9916], ["Si", 0.31, 0.3757, 0.6846], ["Ca", 0.96, 0.7577, 0.6651], ["O", 0.2439, 0.6645, 0.0547], ["O", 0.3444, 0.431, 0.3765], ["Ca", 0.1198, 0.7958, 0.957], ["N", 0.161, 0.878, 0.4385], ["N", 0.5801, 0.2054, 0.9959], ["O", 0.6832, 0.4016, 0.1884], ["O", 0.5006, 0.1568, 0.326], ["Ca", 0.2217, 0.3669, 0.9091], ["Si", 0.5945, 0.7356, 0.2032], ["O", 0.6226, 0.7902, 0.7926], ["O", 0.2599, 0.8486, 0.8391], ["O", 0.494, 0.7395, 0.1079], ["Si", 0.3799, 0.1447, 0.2626], ["O", 0.0393, 0.977, 0.9681], ["O", 0.8413, 0.5424, 0.0343], ["Ca", 0.4074, 0.2793, 0.4597], ["Si", 0.3525, 0.9416, 0.8562], ["Si", 0.0182, 0.9737, 0.1071], ["O", 0.0696, 0.6941, 0.8053], ["O", 0.8168, 0.1482, 0.9723], ["O", 0.0387, 0.3805, 0.4892], ["O", 0.0224, 0.617, 0.5329]]}, "run_times": ["r²SCAN and HSE06 on the channel's crystal in our DFT code (8 atoms): 28 s on 16 vCPUs (AMD EPYC).", "melt and quench of the insulator on the channel with PET-MAD, 10 runs (256 atoms): 764 to 1,571 s each on 16 vCPUs (AMD EPYC, Intel Xeon).", "r²SCAN relaxation of the stack in our DFT code, 10 runs (256 atoms): 234 to 544 s each on 16 vCPUs (AMD EPYC, Intel Xeon).", "melt, quench and vibrations of the glass with PET-MAD, on its energy's gradient, 6 runs (112 atoms): 4,088 to 4,231 s each on 4 vCPUs (AMD EPYC).", "r²SCAN relaxation of the glass in our DFT code, 6 runs (112 atoms): 203 to 753 s each on 16 vCPUs (AMD EPYC, Intel Xeon).", "levels of the glass in our DFT code, once with HSE06 and twice with dielectric-dependent PBE0, 6 runs (112 atoms): 311 to 1,165 s each on 16 vCPUs (AMD EPYC, Intel Xeon)."]}